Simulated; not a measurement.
{"formula": "Sc2FeRh", "space_group": "P4/mmm", "property": "plasma frequency and Fermi velocity", "method": {"name": "r²SCAN", "program": "The DFT code and BoltzTraP2 26.3.1", "known_error": "In our tests on 28 metals, its plasma frequencies missed the measured ones by 13% in the median and were mostly too high, most of all in the magnets Fe and FeSn, at 1.7 and 2.6 times the measured."}, "notes": ["BoltzTraP2 interpolated the bands from 680 irreducible k-points. The sums over the Fermi surface are at 300 K, without spin–orbit coupling. The plasma frequency is Drude's, unscreened. All electrons are taken to have one mean free path λ, which isn't calculated. Correlations that make electrons heavier are left out.", "These are the figures of the magnetic order that is given, and can change much with that order.", "The remaining notes are on the crystal's structure and ground state.", "r²SCAN puts the magnetic metals Cr, Fe and Co too low in energy beside many of their compounds, so one that has been made can seem unstable, most of all where that element is among its competing phases.", "r²SCAN can give a metal moments that are too large, or that the real one lacks, and can choose the wrong order."], "values": {"plasma_frequency_eV": 4.47, "rms_fermi_velocity_1e5_m_per_s": 3.91, "resistivity_times_mean_free_path_1e-16_ohm_m2": 11.1, "lowest_plasma_frequency_eV": 4.32, "highest_plasma_frequency_eV": 4.75, "resistivity_times_mean_free_path_along_best_axis_1e-16_ohm_m2": 10.4, "resistivity_times_mean_free_path_along_worst_axis_1e-16_ohm_m2": 12.6, "spin_polarisation_of_current_percent": 12}, "structure": {"cell": {"a": 3.165, "c": 6.682}, "sites": [["Sc", "2g", 0, 0, 0.2552], ["Fe", "1c", 0.5, 0.5, 0], ["Rh", "1d", 0.5, 0.5, 0.5]], "relaxed_in": "r²SCAN", "starting_structure": "a calculated one from the Alexandria database"}, "ground_state": {"method": "r²SCAN", "program": "dft", "energy_above_hull_meV_per_atom": 123, "magnetic_order": "ferromagnetic"}, "notes_on_the_results": {"notes": ["The plasma frequency is 4.32 eV in the ab plane and 4.75 along c, with a root mean square of 4.47.", "The resistivity times λ is 10.4 × 10⁻¹⁶ Ω m² in the ab plane and 12.6 along c, with a harmonic mean of 11.1.", "The mean plasma frequency is 3.34 eV for the majority spin and 2.96 eV for the minority spin, which add in squares. In these sums the two spins have 0.20 and 0.63 states per eV and atom, with root-mean-square velocities of 5.99 and 2.98 × 10⁵ m/s. With one relaxation time, the current's spin polarisation is 12%, in favour of the majority spin."]}, "run_times": {"this_property": ["r²SCAN single point with band energies, 5 runs (4 atoms, 3,150 k-points, spin-polarised): from 15 s (bands at 288 k-points) to 27 s (bands at 320 k-points) on 16 vCPUs (Intel Xeon), summing to 1.8 min.", "BoltzTraP2, band interpolation and Boltzmann transport, 3 runs (4 atoms, 10 bands): from 12 s (126 irreducible k-points) to 18 s (680 irreducible k-points) on 4 vCPUs (AMD EPYC), summing to 44 s.", "Together these used 31 vCPU-minutes."]}}